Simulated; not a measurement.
{"formula": "LaN", "space_group": "F-43m", "property": "band gap", "method": {"name": "HSE06, without phonons or spin–orbit coupling, but for the values that name the coupling", "program": "dft", "known_error": "In our tests on 150 semiconductors to which it gave 1 to 4 eV, HSE06 missed the measured gap by 0.3 eV on average, and was up to about 1 eV too narrow in ionic ones."}, "notes": ["In our tests on 16 gaps under 4 eV, HSE06 with the coupling was 0.2 eV narrower than measured on average, and it can be 1 eV narrower in an ionic crystal."], "caution": "The crystal's structure or ground state is in some doubt; see the notes after the results.", "values": {"band_gap_eV": 2.17, "gap_type": "indirect", "valence_top_at": "X", "conduction_bottom_at": "Γ", "least_direct_gap_eV": 3.2, "least_direct_gap_at": "X", "band_gap_with_spin_orbit_eV": 2.09}, "structure": {"cell": {"a": 5.605}, "sites": [["La", "4a", 0, 0, 0], ["N", "4c", 0.25, 0.25, 0.25]], "relaxed_in": "r²SCAN", "starting_structure": "a calculated one from the Open Quantum Materials Database"}, "ground_state": {"method": "r²SCAN", "program": "dft", "energy_above_hull_meV_per_atom": 93, "band_gap_eV": 1.51, "magnetic_order": "none"}, "notes_on_the_results": {"notes": ["The gap with spin–orbit coupling is HSE06's, less the 0.08 eV that the coupling takes from the gap in r²SCAN on this structure.", "The remaining notes are on the crystal's structure and ground state.", "The crystal lies 93 meV per atom above another structure of this formula, one from our own calculations in space group I4mm.", "Another structure of this formula, a measured one (COD 1537959) in space group Fm-3m, lies 81 meV per atom below the crystal."]}, "run_times": {"this_property": ["HSE06 single point with band energies (2 atoms, 6×6×6 k-mesh, bands at 1 k-point): 7 s on 16 vCPUs (Intel Xeon).", "r²SCAN+SOC single point with band energies (2 atoms, 6×6×6 k-mesh, with a search for the band edges over many further k-points): 7 s on 4 vCPUs (Intel Xeon).", "Together these used 2.3 vCPU-minutes.", "Of these, the runs added for a study of the band edges with spin–orbit coupling (methods run: r²SCAN+SOC) used 28 vCPU-seconds.", "A calculation may also rest on runs that weren't added for it."]}}